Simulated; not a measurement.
{"formula": "CoPdTe4", "space_group": "C2/m", "property": "one free layer's structure and bands, and the energy to peel it off the crystal", "method": {"name": "r²SCAN+rVV10", "program": "dft", "known_error": "In our tests its exfoliation energies lay within the wide scatter of measurements for three crystals and 35% under the one measurement for a fourth, and of gapless layers only graphene has been compared, whose work function it put 0.3 eV too low."}, "notes": ["Energies are for each Å² that the layer has in the crystal.", "The layer's values leave out spin–orbit coupling.", "The shortest contact between the crystal's layers is Te–Te.", "The layer was relaxed with about 14 Å of vacuum between its images, keeping its symmetry, and wasn't tested for distortions or unstable vibrations. Its cell is converged to about 0.3% by its stress, with any steps made between relaxations in fixed cells.", "The space group and the ground state are the bulk crystal's, as are the sizes of the errors in the later notes, though their warnings about the method hold for the layer too."], "caution": "Some of these results are doubtful; see the notes after them.", "structure": {"free_layer": {"layer_group_in_its_standard_setting": "p2/m11", "cell": {"a": 3.698, "b": 6.512, "gamma": 90.0}, "columns": ["element", "x", "y", "height_Å"], "atoms": [["Co", 0.0, 0.0, 0.0], ["Pd", 0.5, 0.5, 0.0], ["Te", 0.0, 0.3111, -1.495], ["Te", 0.5, 0.8491, -1.449], ["Te", 0.5, 0.1509, 1.449], ["Te", 0.0, 0.6889, 1.495]], "relaxed_in": "r²SCAN+rVV10"}, "bulk_crystal": {"cell": {"a": 12.611, "b": 3.889, "c": 6.853, "beta": 122.7}, "sites": [["Co", "2a", 0, 0, 0], ["Pd", "2d", 0, 0.5, 0.5], ["Te", "4i", 0.1263, 0, 0.8119], ["Te", "4i", 0.3775, 0, 0.7229]], "relaxed_in": "r²SCAN+rVV10", "starting_structure": "a calculated one, made by putting other elements into a structure from the Materials Project or the Crystallography Open Database and relaxing it with the learned potential PET-OMat"}}, "values": {"exfoliation_energy_meV_per_Å2": 36.4, "exfoliation_energy_meV_per_atom": 162, "exfoliation_energy_from_a_better_stacking_meV_per_Å2": 36.7, "layer_band_gap_eV": 0.0, "layer_states_at_fermi_level_per_eV_per_atom": 0.28, "layer_work_function_eV": 5.07, "layer_magnetic_order": "none", "layer_thickness_between_outermost_nuclei_Å": 2.99, "layer_strain_when_freed_percent": {"least": -5.0, "greatest": -4.9}, "layer_spacing_in_the_crystal_Å": 5.31, "shortest_contact_between_layers_Å": 3.39}, "ground_state": {"method": "r²SCAN+rVV10", "program": "dft", "energy_above_hull_meV_per_atom": 10, "magnetic_order": "none"}, "notes_on_the_results": {"notes": ["By an estimate from runs of rigid layers, the crystal would gain 0.3 meV/Å² by sliding its layers to another stacking."]}, "run_times": {"this_property": ["r²SCAN+rVV10 single point, 15 runs (6 atoms): from 13 s (112 k-points, spin-polarised, cell with vacuum) to 34 s (1,456 k-points) on 16 vCPUs (AMD EPYC), summing to 6.0 min.", "r²SCAN+rVV10 single point, 2 runs (6 atoms, cell with vacuum): 22 s (135 k-points) and 23 s (112 k-points) on 4 vCPUs (AMD EPYC).", "r²SCAN+rVV10 relaxation in a fixed cell, 7 runs (6 atoms, 112 k-points, cell with vacuum): from 9 s (4 steps) to 15 s (5 steps) on 16 vCPUs (AMD EPYC), summing to 84 s.", "r²SCAN+rVV10 single point with band energies (6 atoms, 135 k-points, bands at 161 k-points, cell with vacuum): 14 s on 16 vCPUs (AMD EPYC).", "Together these used 2.1 vCPU-hours."]}}